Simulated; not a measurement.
{"formula": "C12H12Cu2N8", "space_group": "P2_1/c", "property": "relaxed structure and formation energy", "method": {"name": "r²SCAN+rVV10", "program": "dft", "known_error": "On molecular and organic crystals with hydrogen in our tests, none with a Hubbard U, it put 14 formation energies 0.1 eV per atom below their measured enthalpies, and made volumes 5% too small, on average. Its competing phases and elements may have used any of our builds. Put on one zero, their energies agreed within 0.13 meV per atom in nine of ten, but about one magnetic run in fifty ended in another state."}, "notes": ["The hull is built from a list of measured and predicted phases of these elements, in the same method. Most of those were relaxed by a learned potential and then loosely by DFT, which in a few left the potential's cell as it was.", "In our tests the cohesive energies of 22 transition metals missed by 0.4 eV per atom on average, and a compound carries its elements' errors in proportion.", "The formation energy leaves out zero-point energy, which matters with so much hydrogen.", "An organic compound can lie far above the hull and still keep, since its bonds change only over high barriers.", "The groups are judged by their atoms' distances, and leave out bonds to metals.", "A label such as C1 counts that element's sites, in the structure's order.", "The formation energy is relative to fcc Cu, graphite, N₂ molecules and H₂ molecules.", "Our list of phases has no other structure of this formula, so none was compared.", "The gap in r²SCAN+rVV10 is typically 20 to 30% too narrow, by our tests."], "values": {"formation_energy_eV_per_atom": 0.039, "energy_above_hull_meV_per_atom": 226, "cohesive_energy_eV_per_atom": 4.88, "band_gap_eV": 1.84, "gap_is_direct": true, "least_direct_gap_eV": 1.84, "density_g_per_cm3": 1.93, "volume_Å3_per_atom": 10.01, "magnetic_order": "none", "covalent_groups_of_non_metals_per_formula_unit": {"C8H12N2": 1, "C2N3": 2}, "dimensions_of_bonding": 2, "is_polar": false, "nearest_neighbours_Å": {"C–H": 1.09, "C–N": 1.17, "Cu–N": 1.87}, "neighbours": {"Cu": "3 N (1 at 1.87, 1 at 1.89 and 1 at 1.94 Å) [CuN₃ trigonal plane]", "C1 and C2": "1 N at 1.35 Å and 2 C at 1.39 to 1.49 Å", "C3 and C5": "3 H at 1.09 to 1.10 Å and 1 C at 1.49 Å", "C4 and C6": "2 N at 1.17 to 1.29 Å (173 to 174° apart)", "N1": "2 C at 1.35 Å (119° apart) and 1 Cu at 1.94 Å", "N2 and N4": "1 C at 1.17 Å and 1 Cu at 1.87 to 1.89 Å (C–N–Cu 169 to 172°)", "N3": "2 C at 1.29 Å (123° apart)", "H1, H2, H3, H4, H5 and H6": "1 C at 1.09 to 1.10 Å"}, "shortest_distances_of_other_pairs_Å": {"Cu–Cu": 3.76}, "lowest_mixture_of_other_formulas": [{"formula": "C3H6N6", "space_group": "P2_1/c", "share_of_atoms": 0.441, "formation_energy_eV_per_atom": -0.23}, {"formula": "C", "share_of_atoms": 0.265}, {"formula": "NH3", "space_group": "P2_13", "share_of_atoms": 0.235, "formation_energy_eV_per_atom": -0.365, "structure_is_from": "the Materials Project"}, {"formula": "Cu", "share_of_atoms": 0.059}], "energy_above_that_mixture_meV_per_atom": 226}, "measured": ["Measured at 123 K: a = 3.897 Å, b = 18.528 Å, c = 9.998 Å and β = 92.04° (Batten et al., Journal of the Chemical Society Dalton Transactions, 2000; COD 7009773). The relaxed volume is 5.6% smaller. In the measured cell, the relaxed fractional coordinates put every atom but H within 0.11 Å of its measured place, and every H within 0.25 Å. A measured place of H is often rough, above all where it was found with X-rays, which hardly see H and put it too near the atom that it is bonded to.", "Measured: volume 10.61 Å³/atom (123 K, diffraction)."], "structure": {"cell": {"a": 3.765, "b": 18.238, "c": 9.943, "beta": 94.16}, "sites": [["Cu", "4e", 0.1292, 0.137, 0.2881], ["C", "4e", 0.0928, 0.0074, 0.6337], ["C", "4e", 0.1673, 0.0625, 0.5425], ["C", "4e", 0.1867, 0.0162, 0.7812], ["C", "4e", 0.2035, 0.721, 0.617], ["C", "4e", 0.3493, 0.1318, 0.5881], ["C", "4e", 0.4871, 0.6525, 0.4677], ["N", "4e", 0.0723, 0.055, 0.4096], ["N", "4e", 0.0702, 0.7274, 0.1616], ["N", "4e", 0.3381, 0.6599, 0.5797], ["N", "4e", 0.3732, 0.1388, 0.1305], ["H", "4e", 0.0965, 0.069, 0.8175], ["H", "4e", 0.067, 0.5277, 0.3372], ["H", "4e", 0.1565, 0.173, 0.6165], ["H", "4e", 0.4746, 0.0137, 0.8043], ["H", "4e", 0.4941, 0.1549, 0.5068], ["H", "4e", 0.5327, 0.1226, 0.6763]], "relaxed_in": "r²SCAN+rVV10", "before_relaxation": {"source": "a measured one from the Crystallography Open Database", "space_group": "P2_1/c", "cell": {"a": 3.897, "b": 18.528, "c": 9.998, "beta": 92.04}, "sites": [["Cu", "4e", 0.1222, 0.1392, 0.287], ["C", "4e", 0.0841, 0.0068, 0.6326], ["C", "4e", 0.1537, 0.0618, 0.542], ["C", "4e", 0.1727, 0.014, 0.7791], ["C", "4e", 0.211, 0.7196, 0.6196], ["C", "4e", 0.3214, 0.131, 0.5869], ["C", "4e", 0.4921, 0.6511, 0.472], ["N", "4e", 0.0673, 0.0551, 0.4106], ["N", "4e", 0.0883, 0.7284, 0.1588], ["N", "4e", 0.3405, 0.6571, 0.5863], ["N", "4e", 0.3705, 0.1395, 0.1256], ["H", "4e", 0.0754, 0.0589, 0.8128], ["H", "4e", 0.0777, 0.5271, 0.3272], ["H", "4e", 0.1449, 0.1654, 0.6128], ["H", "4e", 0.4228, 0.0148, 0.793], ["H", "4e", 0.4509, 0.1512, 0.5135], ["H", "4e", 0.4779, 0.1214, 0.6637]]}}, "notes_on_the_results": {"notes": ["DFT reaches this structure both by itself and after a learned potential has taken the relaxation's first steps. No distortion of lower symmetry was looked for, except any that an order of spins or orbitals brings, so the crystal may be unstable against one.", "Its volume ends 6% smaller than in the measured structure from which it began. The calculation leaves out thermal and zero-point expansion.", "The strongest bonds, judged by their lengths, form layers, and the shortest contact between those is H–H at 2.36 Å. Between atoms other than H it is Cu–N at 3.15 Å.", "The relaxed crystal is itself among the listed phases, and the Materials Project or the COD lists a sample in its space group.", "No moments survive from a start with parallel spins.", "The band gap is direct, at the zone-boundary point k = (0.5, 0, 0). Here k is in the reciprocal axes of the conventional cell."]}, "run_times": {"relaxation_and_ground_state": ["The learned potential PET-MAD, first guess at the structure, which DFT may not use (68 atoms): 36 s on 4 vCPUs (Intel Xeon).", "r²SCAN+rVV10 single point, 2 runs (68 atoms, spin-polarised): 15 s (12 k-points) and 24 s (16 k-points) on 16 vCPUs (AMD EPYC).", "r²SCAN+rVV10 relaxation, 5 runs (68 atoms): from 14 s (16 k-points, 2 steps) to 44 s (12 k-points, 15 steps) on 16 vCPUs (AMD EPYC), summing to 2.1 min.", "r²SCAN+rVV10 single point with band energies, 3 runs (68 atoms, 16 k-points): from 18 s (bands at 17 k-points) to 31 s (bands at 47 k-points) on 16 vCPUs (AMD EPYC), summing to 67 s.", "Together these used 64 vCPU-minutes."]}}